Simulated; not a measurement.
{"formula": "Pr4CuO7", "space_group": "C2/m", "property": "magnetic ground state among collinear orders", "method": {"name": "r²SCAN", "program": "our DFT code", "known_error": "On insulators without a U in our tests, it told rightly whether a magnet has a net moment or is an antiferromagnet in 124 of 135, missed measured ordered moments by 0.4 μB on average, and gave an order to 9 of 22 that really have none. Its competing phases and elements may have used any of our builds. Put on one zero, their energies agreed within 0.13 meV per atom in nine of ten, but about one magnetic run in fifty ended in another state."}, "notes": ["The moments are spins alone, and a site's is that within a sphere whose radius is about 0.4 of its atom's shortest bond.", "A label such as O2 counts that element's sites, in the structure's order.", "Pr is calculated as trivalent, with its 4f electrons held in the core, so their moment and levels are left out. Its PAW file is pslibrary's, regenerated with an added f projector that was set by agreement with VASP.", "Pr's filled 4f level can really lie above the anions' bands, and narrow the gap greatly."], "caution": "Some of these results are doubtful; see the notes after them.", "values": {"magnetic_order_without_4f_moments": "antiferromagnetic", "kind_of_order_is_decided_in_this_method": true, "net_moment_without_4f_moments_μB_per_formula_unit": 0.0, "site_moments_without_4f_moments_μB": {"Cu": [0.46, -0.46], "O2": [0.05, -0.05]}, "list_of_orders": [{"order": "the ground state's order (spins opposed in all of the Cu–Cu pairs at 4.02 Å, half at 6.92 Å and half at 6.98 Å)", "energy_meV_per_magnetic_atom": -62}, {"order": "no moments", "energy_meV_per_magnetic_atom": 0}, {"order": "spins opposed in none of the Cu–Cu pairs at 4.02 Å, all at 6.92 Å and none at 6.98 Å (0.3 μB on Cu)", "energy_meV_per_magnetic_atom": 39}, {"order": "spins opposed in none of the Cu–Cu pairs at 4.02 Å, all at 6.92 Å and all at 6.98 Å (0.3 μB on Cu)", "energy_meV_per_magnetic_atom": 39}]}, "structure": {"cell": {"a": 13.259, "b": 4.019, "c": 9.153, "beta": 133.2}, "sites": [["Pr", "4i", 0.2566, 0, 0.8492], ["Pr", "4i", 0.4167, 0, 0.6144], ["Cu", "2a", 0, 0, 0], ["O", "2b", 0, 0.5, 0], ["O", "4i", 0.0842, 0, 0.8944], ["O", "4i", 0.2045, 0, 0.5552], ["O", "4i", 0.3667, 0, 0.2989]], "relaxed_in": "r²SCAN", "starting_structure": "a calculated one from the Alexandria database"}, "ground_state": {"method": "r²SCAN", "program": "our DFT code", "energy_above_hull_meV_per_atom": 2}, "notes_on_the_results": {"notes": ["By their coarse meshes of k-points, the list's energies can be several meV off.", "Spins are opposed in all of the Cu–Cu pairs at 4.02 Å. The spins form alternating (110) layers, 3.7 Å apart. The pairs that O bridges at over 140° are Cu–O–Cu at 4.02 Å (180°), all opposed.", "This is the lowest state found from eight collinear starts. The list's distances and energies, per Cu, are from rougher runs with fewer k-points, on the structure relaxed from parallel spins. With the two compared states relaxed and with the full k-points, this state lies 70 meV per Cu below the state without moments. In the list, the states at 0 and +39 are metals.", "Without a U, the gap in r²SCAN of a compound with moments on an open d shell can be several times too narrow."]}}